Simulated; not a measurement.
{"formula": "Sr2Pb2Cu3CmO8", "space_group": "P2/m", "property": "altermagnetism and spin splitting", "method": {"name": "r²SCAN+U (U = 3 eV on Cu)", "program": "dft", "known_error": "Its classing of a given order agreed with a second analysis for all 137 antiferromagnets in our tests, so it is as sure as the calculated order and structure."}, "notes": ["The values leave out spin–orbit coupling.", "The remaining notes are on the crystal's structure and ground state.", "Nearly all the compounds of Cm from which the hull is built are copies of like elements' compounds, so a missing competing phase is likelier than usual.", "The ground state's band edges weren't searched for again with spin–orbit coupling, so its gap with that may be too wide. The ground state's two gaps alone don't show whether spin–orbit coupling has inverted the bands.", "In our tests on ten oxides and oxychlorides of divalent Cu, the gap in r²SCAN with a U missed measured ones by 0.4 eV on average, and was from 1.0 too narrow to 0.4 too wide.", "With spin–orbit coupling a gap in r²SCAN+U is usually too narrow, unless the bands are inverted, so it needn't be nearer the real one than the gap without.", "r²SCAN+U can choose the wrong magnetic order, or give one to a crystal that really has none.", "Where Cu is beyond divalent, the gap and the moments can be false: r²SCAN with a U gave both to LaCuO₃, whose films are paramagnetic metals (Wang et al., arXiv:2504.07369, 2025)."], "values": {"is_altermagnet": false, "largest_spin_moment_within_a_sphere_μB": 6.48}, "structure": {"cell": {"a": 3.866, "b": 3.833, "c": 15.839, "beta": 90.79}, "sites": [["Sr", "2m", 0.0144, 0, 0.722], ["Pb", "2n", 0.4929, 0.5, 0.8883], ["Cu", "1a", 0, 0, 0], ["Cu", "2n", 0.4935, 0.5, 0.3903], ["Cm", "1c", 0, 0, 0.5], ["O", "2m", 0.1001, 0, 0.8849], ["O", "2m", 0.4946, 0, 0.4035], ["O", "2n", 0.0057, 0.5, 0.5973], ["O", "2n", 0.4839, 0.5, 0.2474]], "relaxed_in": "r²SCAN+U (U = 3 eV on Cu)", "starting_structure": "a guess, made by putting other elements into another crystal's structure, with its cell estimated from like compounds, by learned potentials and a fit to DFT's volumes"}, "ground_state": {"method": "r²SCAN+U", "program": "dft", "energy_above_hull_meV_per_atom": 11, "magnetic_order": "antiferromagnetic"}, "notes_on_the_results": {"notes": ["In the calculated order, spins are opposed in half of the Cm–Cu2 pairs at 3.23 Å and in all of the Cu2–Cu2 pairs at 3.48 Å. An element's sites are numbered as they come in the structure. The real crystal's pattern can be another.", "It isn't an altermagnet, since a translation takes one spin's atoms to the other's, which makes the two spins' bands the same at every k-point. None of the orders that were searched is one.", "The remaining notes are on the crystal's structure and ground state.", "The crystal's relaxation began in space group P-1 with 16 atoms in the primitive cell, and ended within 0.03 Å of the higher symmetry of space group P2/m."]}}